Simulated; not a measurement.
{"formula": "TbCrTeO6", "space_group": "P-31c", "property": "refractive index and optical absorption", "method": {"name": "r²SCAN+U by independent particles, moved to HSE06's gap, without excitons, local fields, phonons or spin–orbit coupling", "program": "our DFT code", "known_error": "We have no test on magnets or with 4f electrons held in the core, and in our tests on 54 other crystals with direct gaps over 1.2 eV, it missed the refractive index measured below the gap by 3% on average."}, "notes": ["In a magnet one shift for all transitions is crude, and those within an ion's own shell, which colour many such crystals, are missing. If p, d or f levels of Te form a band edge, spin–orbit coupling mixes them, which can brighten a weak or forbidden transition, though not one that parity forbids, and can shrink the spread between polarisations. The 4f electrons of Tb are held in the core, so every transition from or to them is missing, and the real crystal can absorb light below these onsets.", "The onsets share the error of HSE06's gap. In our tests on 44 magnetic insulators of 3d metals, HSE06 missed the measured gap, mostly an edge of absorption, by 0.7 eV on average, and was usually too wide.", "The remaining notes are on the crystal's structure and ground state.", "Tb is calculated as trivalent, with its 4f electrons held in the core, so their moment and levels are left out. Its PAW file is pslibrary's, regenerated with an added f projector that was set by agreement with VASP.", "Tb's filled 4f level can really lie above the anions' bands, and narrow the gap greatly.", "In our tests on oxides, the gap in r²SCAN with a U missed measured ones by 0.5 eV on average, and was about as often too wide as too narrow.", "The ground state's values with spin–orbit coupling are our DFT code's without it, plus the changes that VASP finds in r²SCAN+U, since our DFT code can't add it with our PAW files that hold 4f electrons in the core.", "r²SCAN+U can choose the wrong magnetic order, or give one to a crystal that really has none."], "caution": "Some of these results are doubtful; see the notes after them.", "structure": {"cell": {"a": 5.125, "c": 9.782}, "sites": [["Tb", "2b", 0, 0, 0], ["Cr", "2c", "1/3", "2/3", 0.25], ["Te", "2d", "2/3", "1/3", 0.25], ["O", "12i", 0.009, 0.3665, 0.6407]], "relaxed_in": "r²SCAN+U (U = 1 eV on Cr)", "starting_structure": "a calculated one from the Materials Project"}, "values": {"refractive_index_at_long_wavelengths": 1.94, "electronic_permittivity": 3.75, "refractive_index_at_589_nm": 1.97, "refractive_index_at_589_nm_by_polarisation": {"across c": 2.0, "along c": 1.91}, "birefringence_at_long_wavelengths": 0.08, "birefringence_at_589_nm": 0.089, "abbe_number": 40, "onset_of_direct_absorption_at_1_per_μm_eV": 4.78, "onset_above_band_gap_eV": 0.3, "onset_of_direct_absorption_at_10_per_μm_eV": 4.97, "direct_absorption_at_589_nm_per_μm": 0, "efficiency_of_an_ideal_solar_cell_0.5_μm_thick_by_direct_absorption_percent": 0.0}, "ground_state": {"method": "r²SCAN+U", "program": "our DFT code", "energy_above_hull_meV_per_atom": 0, "magnetic_order_without_4f_moments": "antiferromagnetic"}, "notes_on_the_results": {"notes": ["Every transition is moved up by 1.31 eV, which makes the least direct gap 4.66 eV, as in HSE06. The band gap in HSE06 is 4.48 eV, and without phonons nothing is absorbed between the two.", "The transition across r²SCAN+U's least direct gap is weak: its Kane energy 2|p|²/m is 0.01 eV, as a mean over polarisations (0.02 across c and 0.00 along c). That is summed over the 2 transitions within about 0.03 eV of the lowest. The first transition at that point whose mean Kane energy is 1 eV or more lies 1.32 eV higher.", "Some polarisation reaches 1 per μm at 4.73 eV, and at 4.97 eV all of them do, a spread of 0.24 eV. By axis, it is first reached at 4.76 eV across c and 4.96 eV along c.", "Up to 12 eV, the mean ε₂, smoothed, has peaks of 0.76 at 5.1 eV, 4.1 at 8.0 eV and 5.4 at 11.1 eV.", "The order of its spins splits polarisations that the given structure makes alike, so the spread of the onsets is unsure, and the birefringence may owe something to that order.", "The remaining notes are on the crystal's structure and ground state.", "Learned potentials relaxed some other structures of this formula and put them higher, and DFT didn't calculate them, so one may still be lower."]}, "run_times": {"this_property": ["Our DFT code, HSE06 single point with band energies (36 atoms, 18 k-points, bands at 6 k-points, spin-polarised): 16 min on 16 vCPUs (AMD EPYC).", "Our DFT code, r²SCAN+U single point with independent-particle optics, 2 runs (36 atoms, 128 k-points, spin-polarised): 87 s (1 k-point for the optics, 94 empty bands) and 1.7 h (140 empty bands) on 16 vCPUs (AMD EPYC).", "Together these used 32 vCPU-hours."]}}